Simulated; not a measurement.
{"formula": "LaTi4Se8", "space_group": "R-3m", "property": "band gap", "method": {"name": "HSE06, without phonons or spin–orbit coupling", "program": "dft", "known_error": "In our tests on 44 magnetic insulators of 3d metals, HSE06 missed the measured gap, mostly an edge of absorption, by 0.7 eV on average, and was usually too wide."}, "notes": ["Whether the gap is direct is judged in the zone of the magnetic cell, which is twice as large as the crystal's primitive cell and folds its bands.", "HSE06 can hold up moments and open a false gap in a compound that is really a metal, as many with one d electron or a mixed valence are.", "The remaining notes are on the crystal's structure and ground state.", "Without a U, r²SCAN can turn an insulating sulfide or selenide with moments into a metal, as r²SCAN did GaV₄S₈ in our tests, though most such metals had no gap in HSE06 either.", "r²SCAN can give a metal moments that are too large, or that the real one lacks, and can choose the wrong order."], "caution": "Some of these results are doubtful; see the notes after them.", "values": {"band_gap_eV": 0.65, "gap_type": "indirect", "least_direct_gap_eV": 0.87, "sizes_of_the_largest_moments_within_atomic_spheres_μB": {"Ti": 0.81}}, "structure": {"cell": {"a": 7.309, "c": 21.145}, "sites": [["La", "3a", 0, 0, 0], ["Ti", "3b", 0, 0, 0.5], ["Ti", "9d", 0.5, 0, 0.5], ["Se", "6c", 0, 0, 0.2365], ["Se", "18h", 0.1629, 0.8371, 0.5717]], "relaxed_in": "r²SCAN", "starting_structure": "a calculated one from the Alexandria database"}, "ground_state": {"method": "r²SCAN", "program": "dft", "energy_above_hull_meV_per_atom": 29, "band_gap_eV": 0.0, "magnetic_order": "antiferromagnetic", "kind_of_order_is_decided_in_this_method": false}, "notes_on_the_results": {"notes": ["HSE06's state is the lower of two that were found with the d or f orbitals filled differently, by 7 meV per atom.", "The structure was relaxed as a metal's, since r²SCAN leaves it no gap.", "The remaining notes are on the crystal's structure and ground state.", "The magnetic order is undecided, since the lowest states are too close to rank with confidence."]}, "run_times": {"this_property": ["HSE06 single point with band energies, 3 runs (26 atoms, 25 k-points, spin-polarised): from 2.4 min (bands at 5 k-points) to 3.1 min (bands at 9 k-points) on 32 vCPUs (AMD EPYC), summing to 8.3 min.", "PBEsol+U single point, 3 runs (26 atoms, 4 k-points, spin-polarised): 12 to 19 s each on 4 vCPUs (AMD EPYC 9R45), summing to 44 s.", "PBEsol+U search for the lowest filling of the orbitals (26 atoms, 4 k-points, spin-polarised, light settings): 7.2 min on 4 vCPUs (AMD EPYC 9R45).", "PBEsol+U single point, 5 runs (26 atoms, 4 k-points, spin-polarised): 14 s to 1.7 min each on 4 vCPUs, summing to 3.6 min.", "Together these used 5.2 vCPU-hours."]}}